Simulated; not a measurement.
{"property": "binding of a point defect to a dislocation", "host": "GaP", "host_structure": "zinc-blende", "dislocation": "Lomer edge dislocation", "burgers_vector": "1/2⟨110⟩, 3.86 Å long", "line": "⟨110⟩", "glide_plane": "{001}", "core": "P core", "form": "5/7 ring (rings as seen along the line)", "defect": "Bi in place of P", "series": ["Substitutes for P, and its vacancy, at the Lomer edge dislocation (P core) in GaP, by defect", "Bi in place of P at the dislocations of GaP, by dislocation"], "definition": "The defect's energy in the perfect crystal less that at its best place found at the core, each over the same cell without it, so that a positive value means attraction. The defect is defined by the atoms added and removed, and may take any shape. The main value has the Fermi level at the middle of each method's own gap, and on each side the charge that HSE06 makes stable there, among those found. The cores' own bands keep their filling.", "cell": "A periodic cell of 560 atoms, 15.4 Å long along the line, has two straight dislocations of opposite sign. Each lies 19 Å from the nearest other, and the cell was strained to cancel its mean stress, except along the line. The two cores are chemically unlike, and can carry opposite charges, which shifts each one's electrostatic potential. One dislocation takes the defect.", "method": "Plane-wave PAW DFT in our DFT code, at 0 K, with no vibrations or spin–orbit coupling. Every run has a cutoff of 330 eV (the middle of its fade, and below the program's default for many elements) and Gaussian smearing of 0.01 eV. r²SCAN relaxed the structures, at its own lattice. The values in HSE06 and a dielectric-dependent r²SCAN hybrid (10.7% exact exchange, which is 1/ε∞ in r²SCAN) are single points on those. Each supercell's energy follows our DFT code's search for lower electronic states, magnetic ones included. The reference is a perfect supercell of 576 atoms with the same length along the line. Forces are under 0.02 eV/Å, at the k-point (¼, ¼, ¼). Charged cells have Kumagai and Oba's correction, with r²SCAN's static permittivity (a mean of 11.4), and the two cells are aligned by the potential at the atoms farthest from the cores. A charge counts only where our own test finds its carriers bound to the defect, and not spread through the cell or along a core. A carrier that only a hybrid's own relaxation would trap is missed.", "search": "At the core the learned potential PET-MAD made 57 relaxations, from unlike sites and from random leaps. At each charge of the main search another learned potential relaxed 37 starts. DFT relaxed 17 structures: the lowest of those and some sites picked for their strain or bonding, and at other charges its own lowest and some with a bond opened. The perfect crystal was searched likewise, with 3 in DFT.", "known_errors": "This kind of calculation missed its small check against measurements. In Si, r²SCAN binds neutral O 44% and neutral B 90% more strongly than measured, and neutral Au 53% more weakly, though measurements average over sites. A weaker check of sites, mostly against images of nitride alloys, passed with 9 of 10: in eight cases in GaN, AlN and diamond (four from one experiment) r²SCAN puts the solute on the observed side of the core, as its size alone would, and in GaN it picks the dislocation that gathers more Al, but not the one that gathers more Mg. Binding energies in other hosts, and the charge levels, are unchecked. In 15 repeats, a cell with 1.8 times the atoms changed r²SCAN's binding by 0.025 eV (3%) on average, and by up to 0.08 eV (20%) for a charged dopant in GaAs. In 5, a longer line changed it by 0.016 eV (1%) on average. In 29 random cases, two searches from different seeds, one twice as wide and neither with exchanges of atoms, gave main values within 0.05 eV in 25. For a vacancy and an interstitial in SiC they differed by 0.6 and 0.7 eV (19 and 66%). In 6 cases the energy at some charge differed by over 0.1 eV, so the other charges and the levels are less sure. On 67 bindings in 14 semiconductors, r²SCAN in VASP differed by 0.024 eV (2%) on average, and at most by 0.18 eV (43%), for Cu in InP. That leaves out five in which VASP ended in another spin state, and those in which it gave no value. In 58 tests of r²SCAN, PBEsol and RPBE on small cells, these settings gave forces within 0.5% of those at 600 eV with the default cores.", "doubts": ["Some of these results are doubtful; see the notes after them."], "charge": {"at_the_core": 0, "in_the_perfect_crystal": 0}, "binding_energy_eV": {"r²SCAN": 0.83, "HSE06": 0.81, "dielectric-dependent r²SCAN hybrid": 0.83}, "by_charge": {"+2": {"r²SCAN at the core": "leaves holes in a band", "r²SCAN in the perfect crystal": "leaves holes in a band"}, "0": {"r²SCAN at the core": "4 Ga at 2.65–2.70 Å, 0.0 μB", "r²SCAN in the perfect crystal": "4 Ga at 2.60–2.61 Å, 0.0 μB", "binding_eV": {"r²SCAN": 0.83, "HSE06": 0.81}}, "−1": {"r²SCAN at the core": "4 Ga at 2.67–2.70 Å, 1.0 μB, but not stable while the clean core is neutral, so the core itself may hold these carriers", "r²SCAN in the perfect crystal": "not calculated"}, "−2": {"r²SCAN at the core": "4 Ga at 2.69–2.70 Å, 0.0 μB, but not stable while the clean core is neutral, so the core itself may hold these carriers", "r²SCAN in the perfect crystal": "leaves electrons in a band"}}, "charge_levels": {"about": "Transitions between the charges that count, in eV above the perfect crystal's valence edge, so with no shallow, hydrogen-like ones. HSE06 has only the charges that r²SCAN makes stable, or nearly so, in or near its gap, at the core or in the crystal. The core's are given only within the window in which the clean core stays neutral, as judged by the clean array's bands and by opening a bond to trap two carriers.", "r²SCAN": {"crystal's_gap": 1.85, "in_the_perfect_crystal": "none found", "window": [0.34, 1.14], "at_the_core": "none found", "binding_eV_with_the_Fermi_level_at_the_window's_ends": [0.83, 0.83]}, "HSE06": {"crystal's_gap": 2.23, "in_the_perfect_crystal": "none found", "window": [0.37, 1.59], "at_the_core": "none found", "binding_eV_with_the_Fermi_level_at_the_window's_ends": [0.81, 0.81]}}, "by_place": {"about": "r²SCAN's binding at each unlike place that it relaxed, with the charge 0 there and in the perfect crystal. ", "columns": ["x from the core's middle (Å)", "y", "the clean site's volume (% over the crystal's)", "nearest atoms", "binding (eV)"], "rows": [[0.0, -4.9, 8.7, "4 Ga at 2.65–2.70 Å", 0.83], [2.1, -2.2, 11.5, "4 Ga at 2.64–2.76 Å", 0.8], [-1.2, 0.9, 0.9, "1 P + 3 Ga at 2.59–2.63 Å", 0.21], [-9.6, -7.8, -0.1, "4 Ga at 2.59–2.62 Å", -0.01, "between the dislocations"], [0.0, 4.0, -10.9, "4 Ga at 2.53–2.55 Å", -1.23]]}, "structures_in_r²SCAN": {"about": "Of the main states. Atoms are given in Å from the guest, with z along the line, and at the core y normal to {001}. The crystal's nearest neighbours are 2.36 Å apart. A Löwdin charge depends on its basis, and suits only a comparison of the two places.", "clean_core": {"period_ang": 3.86, "in_7.71_ang_of_line": {"rings_of_3_4_5_or_7_atoms": {"5": 4, "7": 4}, "atoms_without_their_four_usual_neighbours": {"P bonded to 3 Ga and 1 P": 4}}, "shortest_and_longest_bonds_ang": {"Ga–P": [2.26, 2.55], "P–P": [2.24, 2.24]}, "least_and_greatest_bond_angle_deg": [94, 128]}, "at_the_core": {"ang_from_the_core's_middle": 4.9, "side": "away from the extra half-plane (stretched)", "clean_site's_Voronoi_volume_percent_over_the_crystal's": 8.7, "clean_site's_neighbours": {"Ga": 4}, "nearest_atoms": "4 Ga at 2.65–2.70 Å", "ang_off_its_site": 0.01, "host_atoms_that_moved_over_0.3_bonds": 0, "Lowdin_charge_e": 0.2, "moment_added_to_the_cell_muB": 0.0, "atoms": ["Bi 0.00 0.00 0.00", "Ga 0.00 1.62 -2.10", "Ga 0.00 1.62 2.10", "Ga -2.17 -1.60 0.00", "Ga 2.17 -1.60 0.00", "P 0.00 0.03 3.90", "P 0.00 0.03 -3.90", "P 1.97 -2.95 1.96", "P -1.97 -2.95 1.96", "P 1.97 -2.95 -1.96", "P -1.97 -2.95 -1.96", "P 4.07 -0.11 0.00", "P -4.07 -0.11 0.00", "P -2.23 2.79 1.96", "P 2.23 2.79 1.96", "P -2.23 2.79 -1.96", "P 2.23 2.79 -1.96"]}, "in_the_perfect_crystal": {"nearest_atoms": "4 Ga at 2.60–2.61 Å", "ang_off_its_site": 0.0, "host_atoms_that_moved_over_0.3_bonds": 0, "Lowdin_charge_e": 0.19, "moment_added_to_the_cell_muB": 0.0, "relaxation_volume_from_the_cell's_pressure_ang3": 18.2, "atoms": ["Bi 0.00 0.00 0.00", "Ga -1.23 0.87 -2.12", "Ga -1.23 0.87 2.12", "Ga 2.46 0.87 0.00", "Ga 0.00 -2.61 0.00", "P 0.00 0.00 3.91", "P 0.00 0.00 -3.91", "P 1.13 -3.21 1.96", "P 1.13 -3.21 -1.96", "P 3.40 0.00 1.96", "P 3.40 0.00 -1.96", "P -2.27 -3.21 0.00", "P 2.27 3.21 0.00", "P -1.14 3.21 -1.96", "P -1.14 3.21 1.96", "P -3.40 0.00 1.96", "P -3.40 0.00 -1.96"]}}, "notes_on_the_results": {"doubts": ["So whatever happens over about 5 Å from a core may owe more to the cell than to a lone dislocation."]}, "run_times": ["r²SCAN relaxation of the host alone in the dipole's cell, with a search for lower electronic states, in our DFT code (560 atoms): 37 s on one H200.", "a search of a defect's sites and shapes, with the learned potential PET-MAD, 2 runs (560 to 576 atoms): 163 to 168 s each on 16 vCPUs (AMD EPYC, Intel Xeon).", "r²SCAN relaxation of the defect in the dipole's cell, with a search for lower electronic states, in our DFT code, 17 runs (560 atoms): 40 to 95 s each on one H100.", "relaxations with a learned potential, and not DFT, 7 runs (560 to 576 atoms): 3 to 7 s each on one shared H100.", "HSE06 single point of the defect in the dipole's cell, with a search for lower electronic states, in our DFT code, 3 runs (560 atoms): 88 to 109 s each on one H100.", "HSE06 single point of the host alone in the dipole's cell, with a search for lower electronic states, in our DFT code (560 atoms): 84 s on one H200.", "r²SCAN relaxation of carriers that the clean core traps, in the dipole's cell, with a search for lower electronic states, in our DFT code, 2 runs (560 atoms): 68 to 69 s each on one H200.", "dielectric-dependent r²SCAN hybrid single point of the defect in the dipole's cell, with a search for lower electronic states, in our DFT code (560 atoms): 119 s on one H100.", "dielectric-dependent r²SCAN hybrid single point of the host alone in the dipole's cell, with a search for lower electronic states, in our DFT code (560 atoms): 104 s on one H200.", "r²SCAN relaxation of the host alone in the perfect supercell, with a search for lower electronic states, in our DFT code (576 atoms): 35 s on one H200.", "r²SCAN relaxation of the defect in the perfect supercell, with a search for lower electronic states, in our DFT code, 3 runs (576 atoms): 42 to 66 s each on one H100.", "HSE06 single point of the defect in the perfect supercell, with a search for lower electronic states, in our DFT code (576 atoms): 90 s on one H100.", "HSE06 single point of the host alone in the perfect supercell, with a search for lower electronic states, in our DFT code (576 atoms): 79 s on one H200.", "dielectric-dependent r²SCAN hybrid single point of the defect in the perfect supercell, with a search for lower electronic states, in our DFT code (576 atoms): 123 s on one H100.", "dielectric-dependent r²SCAN hybrid single point of the host alone in the perfect supercell, with a search for lower electronic states, in our DFT code (576 atoms): 112 s on one H200."]}